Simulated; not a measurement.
{"formula": "MnPd", "space_group": "P4/mmm", "property": "the formation energy and the cohesive energy", "method": {"name": "the RPA on formation and cohesion, starting from the crystal as relaxed in r²SCAN", "program": "VASP 6.6.1", "as_run": ["VASP calculated the energy by the RPA, with exact exchange, on r²SCAN's orbitals, for the structure that r²SCAN relaxed, and moved no atom."], "by_quantity": ["formation energy: RPA; from α-Mn", "cohesive energy: RPA"], "in_general": "Exact exchange plus correlation in the random-phase approximation (RPA), on r²SCAN's orbitals, for the relaxed crystal, its elements and most free atoms, without vibrations. It takes metals and magnets. In our tests it missed 41 measured formation enthalpies by 0.05 eV per atom on average, and r²SCAN by 0.07. Twelve light insulators' cohesive energies were 0.1 to 0.4 eV per atom below the measurements in Goldzak et al. (2022). VASP gives the exchange and correlation energies. In a second check, our DFT code repeats them for the crystal and most elements, but no free atom. Our own scripts combine and extrapolate runs with several cutoffs, k-meshes, boxes and frozen cores.", "caveats": ["In our two tests on magnetic alloys the RPA was no surer than r²SCAN: both came within 0.02 eV per atom of CoPt's measured formation enthalpy, and bound FePt about 0.1 too strongly.", "The error is judged from the changes with the k-mesh and from tests against a second program. The cohesive energy's error also has an allowance for the free atoms, which is largest, and partly a guess, for an open d shell. Both errors leave out the RPA's own error.", "The RPA's orbitals, r²SCAN's and not PBEsol's, were chosen here partly because they matched measured energies and volumes slightly better, in tests that may have included this crystal."]}, "notes": ["VASP calculated the energy by the RPA, with exact exchange, on r²SCAN's orbitals, for the structure that r²SCAN relaxed, and moved no atom.", "In our two tests on magnetic alloys the RPA was no surer than r²SCAN: both came within 0.02 eV per atom of CoPt's measured formation enthalpy, and bound FePt about 0.1 too strongly.", "Each code has its own such shift, which cancels in a formation energy as far as the atoms keep their elements' moments.", "The error is judged from the changes with the k-mesh and from tests against a second program. The cohesive energy's error also has an allowance for the free atoms, which is largest, and partly a guess, for an open d shell. Both errors leave out the RPA's own error. The calculations went as far as 96 k-points for MnPd."], "structure": {"cell": {"a": 2.847, "c": 3.626}, "sites": [["Mn", "1a", 0, 0, 0], ["Pd", "1d", 0.5, 0.5, 0.5]], "relaxed_in": "r²SCAN", "starting_structure": "a calculated one from the Materials Project"}, "values": {"formation_energy_by_the_RPA_in_eV_per_atom": "-0.58 (from α-Mn)", "cohesive_energy_by_the_RPA_in_eV_per_atom": 3.6}, "notes_on_the_results": {"notes": ["Formation energy by the RPA: −0.58 ± 0.05 eV per atom, from α-Mn (space group I-43m) and fcc Pd (space group Fm-3m), whose energies were found beforehand. That form of Mn is over our size limit for this set-up of the RPA, so its energy is taken as that of antiferromagnetic γ-Mn (space group I4/mmm), less the 64 meV per atom by which PBE puts that above it. r²SCAN makes the moments of metallic Mn too large, so the magnetic part of its energy is the RPA's on PBEsol's orbitals, which in VASP lowers the metal's energy by 0.03 eV for each Mn atom. Solid Pd is as r²SCAN+rVV10 relaxed it, and Mn as PBE did.", "r²SCAN itself gives a formation energy of −0.545 eV per atom, from antiferromagnetic δ-Mn (space group Im-3m, lower in r²SCAN than its usual form).", "Cohesive energy by the RPA: 3.60 ± 0.09 eV per atom, from free atoms, without zero-point motion. For comparison, it gives 2.46 for α-Mn and 3.57 for fcc Pd, in eV per atom.", "r²SCAN itself gives a cohesive energy of 4.21 eV per atom.", "MnPd was run with spin, in the magnetic order that it was relaxed in, and r²SCAN's orbitals give it up to 4.0 μB on an atom.", "The energy of MnPd is lowered by an estimated 0.01 eV per atom, in step with its pure elements' when their magnetism is taken from PBEsol's orbitals, which give truer moments."], "on_the_method": {"uncertainty_of_the_calculation": {"formation energy": "0.05 eV per atom", "cohesive energy": "0.09 eV per atom"}}}, "run_times": {"this_calculation": ["Choice of k-meshes: 1 s on 4 vCPUs (AMD EPYC).", "VASP, r²SCAN ground state, 2 runs (4 atoms, spin-polarised): 22 s (16 k-points) and 11 min (18×18×18 k-mesh) on 16 vCPUs (AMD EPYC).", "VASP, RPA@r²SCAN total energy with its ground state (4 atoms, 16 k-points, 460 eV cutoff, all bands, 307 eV response cutoff, spin-polarised): 14 min on 32 vCPUs (Intel Xeon).", "VASP, RPA@r²SCAN total energy at reduced cutoffs with its ground state, 2 runs (4 atoms, 380 eV cutoff, bands to 220 eV, 150 eV response cutoff, spin-polarised): 3.3 min (16 k-points) and 8.2 min (45 k-points) on 16 vCPUs (AMD EPYC).", "VASP, RPA@r²SCAN total energy at reduced cutoffs with its ground state (4 atoms, 96 k-points, 380 eV cutoff, bands to 220 eV, 150 eV response cutoff, spin-polarised): 22 min on 32 vCPUs (AMD EPYC).", "Together these used 25 vCPU-hours."]}}